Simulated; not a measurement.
{"material": "amorphous SiO₂/largely crystalline HfO₂ with an oxide layer of 50% Gd and 50% Zr", "family": "dipole layers between amorphous silica and largely crystalline hafnia", "design": {"dopant": "Gd", "codopant": "Zr", "share": 50}, "added_cations_1e14_per_cm2": {"Gd": 3.63, "Zr": 3.63}, "method": "Learned potentials made this structure. NEP89 quenched the two films, and PET-MAD relaxed them, and then, with every mass set to 25 u, melted the middle of the stack at 5000 K, held it at 3200 K for 4.5 ps, cooled it to 1400 K in 9 ps and then to 100 K, and relaxed it. r²SCAN in VASP at 420 eV (PAW, Γ point, dipole correction) then relaxed it for up to 12 steps, towards 0.12 eV/Å. Atoms tagged 0 stayed where the potentials put them, and those tagged 2 moved as one body. A threshold shift is the vacuum step of a blank, which is the same stack with a layer of HfO₂, less this stack's. The learned potential is poor for open 4f shells, so it melted Y in place of Gd, and only the DFT relaxation tells the two apart. There Gd is trivalent, with its 4f electrons held in the core, so their levels are left out of the gap. Our DFT code has no PAW file of Eu, Gd or Yb with 4f in the core, so VASP calculated these cells. The undoped ones are our DFT code's.", "check_against_measurements": "This method missed its check: for six elements, differences between mean shifts were 0.32 V off, where 0.25 was allowed and predicting no change gives 0.44. That supports a large change's direction, and not its size. The other quantities are unchecked. Measured with Gd alone, in other stacks: about −0.35 V from a cap of unknown dose, though +0.11 V without the gate's silicon overlayer (Caraveo-Frescas et al., Applied Physics Letters, 2012). No measured shift was compared for Zr.", "limits": "There is no silicon channel, gate metal or fixed charge, and the layer was put at the interface by hand. The potentials have no explicit long-range electrostatics. PET-MAD's energies favour large dipoles more than r²SCAN's do, so it probably exaggerates differences between layers. The slab's free faces can set its gap. The melt's height is fixed by an assumed volume for each oxide, which the added thickness mostly repeats.", "note": "This is one small glass. Its step scatters from glass to glass by 0.6 to 1.2 V, depending on the layer, so only the mean of many is a prediction. A state's shares are of its weight inside VASP's PAW spheres, and another division would give other shares.", "zero_of_the_shifts": "The blank only adds HfO₂ to HfO₂, which should shift nothing, yet its vacuum step lies 0.26 ± 0.05 V from that of the stack with no layer, for an unknown cause. So the zero of these shifts is unsure by about that much, and those from the blank were mostly more negative than the measured ones. This layer's mean shift is negative from the blank and positive from the stack with no layer, so the calculation doesn't show which way it moves a threshold.", "threshold_shift_of_all_cells_V": {"mean": -0.202, "standard_error": 0.063, "cells": 128, "mean_from_the_stack_with_no_layer": 0.063}, "r2SCAN": {"vacuum_step_hafnia_less_silica_eV": -1.213, "slab_gap_eV": 3.984, "highest_filled_state_shares": {"O": 0.95, "Si": 0.0, "Hf": 0.0, "Zr": 0.0, "Gd": 0.05}, "lowest_empty_state_shares": {"O": 0.13, "Si": 0.01, "Hf": 0.21, "Zr": 0.6, "Gd": 0.06}, "threshold_shift_V": -0.413, "largest_force_left_eV_per_angstrom": 0.096, "dopants": {"Gd": {"effective_coordination_number": 4.81, "oxygen_bond_angstrom": 2.24, "share_of_its_oxygens_on_Si": 0.58, "share_of_its_oxygens_on_Hf": 0.47}, "Zr": {"effective_coordination_number": 4.83, "oxygen_bond_angstrom": 2.039, "share_of_its_oxygens_on_Si": 0.5, "share_of_its_oxygens_on_Hf": 0.44}}, "Si_O_Si_bridges": 39, "oxygens_on_one_Si": 18, "O_O_bonds": 0}, "structure_from_the_learned_potentials": {"cell_angstrom": [10.5, 10.5, 29.0], "elements": "O Si O O O O O O O O O O O Si Si Si O O Si Si O O O O Si Si O Si Si O Si O Si O O O O Si O Si Si O O O Si O O O O O Si O O O O O O O Si O Si O Si O O Si Si Si Si O O O O Hf O O O Hf O O O Hf O O Hf O O Hf Hf O O Hf O O O O Hf O O O O Hf Hf O Hf O Hf Hf O Hf O O O Hf O O Hf O O Hf O O O Hf Hf O Hf O O O O Hf Hf O O Hf O O O O O Hf O O O O Zr O O O O O O Zr O O O Gd O Gd Gd Zr Zr O Gd O", "tags": "1001100011101111001100100000111001101100011111010110100111100001110011001211212221112211222111111221212222212112122211212211211122122112211122211111111111111111111111", "positions_angstrom": [[8.963, 9.321, 14.456], [8.002, 7.991, 5.909], [7.133, 3.147, 7.28], [7.724, 6.635, 9.329], [2.629, 4.512, 10.518], [8.863, 3.274, 5.372], [6.727, 7.056, 5.522], [1.797, 2.548, 8.359], [0.458, 5.982, 11.055], [6.41, 5.102, 18.029], [2.946, 6.985, 10.575], [3.029, 1.208, 6.445], [4.261, 4.853, 16.234], [6.083, 1.393, 10.943], [9.33, 5.788, 13.753], [8.512, 1.958, 16.508], [7.755, 9.486, 5.247], [6.931, 1.698, 5.023], [4.256, 5.73, 14.893], [2.658, 8.368, 11.326], [6.109, 5.636, 7.655], [7.339, 0.576, 7.383], [0.055, 3.917, 9.656], [2.779, 5.827, 8.26], [5.842, 5.8, 6.068], [6.678, 1.872, 8.15], [9.803, 2.257, 7.828], [6.895, 0.259, 5.824], [4.717, 9.404, 9.497], [7.358, 1.04, 15.851], [0.985, 4.502, 10.811], [10.271, 7.116, 8.04], [10.006, 3.238, 6.509], [3.392, 8.357, 12.735], [4.187, 4.934, 13.531], [5.298, 10.439, 5.827], [2.882, 6.759, 15.105], [0.675, 1.67, 11.879], [10.113, 4.796, 6.955], [2.876, 5.554, 6.661], [8.895, 7.682, 8.698], [6.99, 2.06, 9.704], [9.197, 4.364, 13.08], [5.75, 10.392, 10.261], [10.33, 7.459, 11.355], [2.065, 0.924, 12.328], [8.03, 8.326, 7.493], [5.044, 5.54, 9.89], [1.516, 6.285, 6.076], [3.338, 9.449, 10.356], [2.465, 0.882, 13.976], [4.183, 9.732, 7.992], [7.025, 1.436, 12.248], [0.881, 2.665, 5.86], [4.234, 6.1, 5.937], [9.468, 8.181, 10.158], [3.974, 9.238, 16.512], [1.057, 8.486, 11.587], [3.433, 5.733, 9.75], [3.01, 3.944, 6.467], [10.464, 6.344, 6.616], [6.355, 4.455, 5.252], [4.367, 0.51, 7.03], [1.09, 3.321, 11.949], [0.342, 1.397, 10.29], [6.126, 6.482, 9.047], [2.219, 2.569, 6.779], [7.271, 3.165, 5.667], [0.34, 2.438, 9.053], [5.449, 7.954, 9.248], [9.401, 7.14, 5.61], [5.075, 1.674, 7.933], [7.446, 2.047, 20.368], [9.164, 10.138, 23.549], [5.621, 2.531, 18.557], [0.541, 4.807, 19.962], [5.664, 8.675, 22.156], [9.252, 5.903, 19.917], [2.164, 0.898, 21.969], [2.165, 3.423, 22.158], [7.415, 0.932, 23.925], [7.445, 8.619, 18.559], [2.192, 7.308, 18.234], [9.168, 7.184, 18.344], [7.413, 7.556, 22.446], [3.912, 6.182, 23.917], [7.9, 6.164, 14.476], [3.955, 3.455, 17.65], [2.165, 10.14, 23.55], [3.915, 8.99, 23.977], [9.162, 0.892, 21.966], [5.615, 0.866, 19.837], [2.482, 2.433, 14.301], [5.324, 6.987, 14.775], [1.687, 4.882, 17.494], [7.444, 7.346, 20.236], [7.356, 3.502, 18.922], [3.914, 0.932, 23.921], [2.164, 8.673, 22.158], [5.918, 9.474, 14.548], [5.665, 6.149, 21.964], [2.242, 5.914, 19.782], [3.914, 2.307, 22.45], [9.164, 3.418, 22.161], [5.664, 4.892, 23.546], [7.411, 3.742, 23.976], [3.913, 7.559, 22.447], [1.36, 6.454, 16.319], [7.413, 8.99, 23.972], [3.837, 8.724, 18.466], [4.446, 2.044, 16.335], [0.416, 3.739, 23.976], [9.056, 4.567, 18.312], [5.665, 10.141, 23.549], [9.166, 8.669, 22.158], [0.412, 6.18, 23.926], [9.152, 0.63, 19.853], [5.601, 7.637, 18.469], [9.168, 6.142, 21.965], [2.219, 0.856, 19.824], [2.158, 6.147, 21.967], [3.915, 3.742, 23.975], [0.347, 2.018, 20.161], [0.41, 8.649, 18.716], [0.414, 7.553, 22.451], [8.709, 1.993, 18.16], [5.666, 6.079, 19.775], [3.995, 10.071, 19.915], [0.415, 8.989, 23.977], [7.414, 6.183, 23.917], [2.376, 2.291, 18.306], [2.164, 4.891, 23.549], [7.413, 2.305, 22.451], [2.019, 9.894, 18.369], [3.851, 7.27, 20.291], [0.415, 2.304, 22.45], [5.664, 3.424, 22.155], [7.414, 10.06, 20.004], [3.904, 1.977, 20.407], [0.309, 10.026, 20.19], [5.667, 0.898, 21.968], [9.164, 4.89, 23.549], [0.412, 0.93, 23.921], [0.446, 7.307, 20.284], [10.0, 1.369, 12.881], [3.94, 4.856, 19.341], [10.334, 9.962, 15.624], [4.745, 2.206, 11.257], [0.483, 8.274, 16.567], [5.85, 10.235, 18.018], [8.231, 3.449, 15.946], [9.5, 7.102, 12.729], [10.351, 5.868, 15.085], [5.368, 0.406, 16.09], [1.504, 10.239, 14.65], [7.499, 7.95, 16.541], [9.262, 9.816, 18.104], [0.419, 3.301, 18.345], [7.407, 4.827, 20.366], [8.057, 5.693, 16.664], [8.331, 2.431, 13.544], [4.009, 8.642, 14.545], [7.365, 8.161, 14.638], [3.935, 0.25, 14.26], [3.43, 3.262, 12.496], [9.972, 1.429, 16.034]]}, "structure_after_r2SCAN": {"cell_angstrom": [10.5, 10.5, 29.0], "elements": "O Si O O O O O O O O O O O Si Si Si O O Si Si O O O O Si Si O Si Si O Si O Si O O O O Si O Si Si O O O Si O O O O O Si O O O O O O O Si O Si O Si O O Si Si Si Si O O O O Hf O O O Hf O O O Hf O O Hf O O Hf Hf O O Hf O O O O Hf O O O O Hf Hf O Hf O Hf Hf O Hf O O O Hf O O Hf O O Hf O O O Hf Hf O Hf O O O O Hf Hf O O Hf O O O O O Hf O O O O Zr O O O O O O Zr O O O Gd O Gd Gd Zr Zr O Gd O", "tags": "1001100011101111001100100000111001101100011111010110100111100001110011001211212221112211222111111221212222212112122211212211211122122112211122211111111111111111111111", "positions_angstrom": [[8.847, 9.558, 14.467], [8.002, 7.991, 5.909], [7.133, 3.147, 7.28], [7.735, 6.619, 9.321], [2.593, 4.573, 10.524], [8.863, 3.274, 5.372], [6.727, 7.056, 5.522], [1.797, 2.548, 8.359], [0.426, 6.047, 11.008], [6.322, 5.43, 18.091], [2.981, 7.035, 10.59], [3.029, 1.208, 6.445], [4.301, 5.014, 16.235], [6.056, 1.431, 10.932], [9.272, 5.945, 13.786], [8.301, 2.231, 16.524], [7.755, 9.486, 5.247], [6.931, 1.698, 5.023], [4.222, 5.876, 14.887], [2.654, 8.426, 11.32], [6.109, 5.636, 7.655], [7.339, 0.576, 7.383], [0.044, 3.951, 9.621], [2.779, 5.827, 8.26], [5.842, 5.8, 6.068], [6.678, 1.872, 8.15], [9.803, 2.257, 7.828], [6.895, 0.259, 5.824], [4.742, 9.422, 9.495], [7.17, 1.325, 15.8], [0.944, 4.565, 10.785], [10.271, 7.116, 8.04], [10.006, 3.238, 6.509], [3.283, 8.454, 12.781], [4.166, 5.053, 13.535], [5.298, 10.439, 5.827], [2.824, 6.877, 15.12], [0.617, 1.748, 11.877], [10.113, 4.796, 6.955], [2.876, 5.554, 6.661], [8.895, 7.682, 8.698], [6.982, 2.083, 9.702], [9.107, 4.499, 13.159], [5.771, 10.418, 10.251], [10.321, 7.529, 11.329], [1.975, 1.026, 12.437], [8.03, 8.326, 7.493], [5.037, 5.556, 9.888], [1.516, 6.285, 6.076], [3.377, 9.493, 10.372], [2.28, 1.085, 14.108], [4.183, 9.732, 7.992], [6.962, 1.471, 12.261], [0.881, 2.665, 5.86], [4.234, 6.1, 5.937], [9.426, 8.23, 10.146], [3.902, 9.375, 16.567], [1.048, 8.561, 11.491], [3.428, 5.77, 9.754], [3.01, 3.944, 6.467], [10.464, 6.344, 6.616], [6.355, 4.455, 5.252], [4.367, 0.51, 7.03], [1.02, 3.398, 11.935], [0.361, 1.429, 10.286], [6.132, 6.484, 9.048], [2.219, 2.569, 6.779], [7.271, 3.165, 5.667], [0.339, 2.46, 9.047], [5.476, 7.969, 9.258], [9.401, 7.14, 5.61], [5.075, 1.674, 7.933], [7.334, 2.314, 20.353], [9.058, 10.398, 23.527], [5.496, 2.848, 18.582], [0.46, 5.064, 19.884], [5.558, 8.934, 22.134], [9.141, 6.162, 19.918], [2.058, 1.157, 21.947], [2.059, 3.683, 22.136], [7.309, 1.191, 23.903], [7.302, 8.896, 18.547], [2.056, 7.473, 18.243], [9.032, 7.48, 18.381], [7.307, 7.816, 22.424], [3.807, 6.442, 23.895], [7.848, 6.425, 14.456], [3.794, 3.693, 17.655], [2.059, 10.4, 23.529], [3.809, 9.25, 23.955], [9.056, 1.152, 21.944], [5.513, 1.157, 19.812], [2.34, 2.649, 14.348], [5.259, 7.162, 14.776], [1.71, 5.007, 17.377], [7.327, 7.603, 20.234], [7.246, 3.78, 18.915], [3.809, 1.192, 23.899], [2.059, 8.932, 22.136], [5.771, 9.681, 14.531], [5.559, 6.408, 21.942], [2.153, 6.139, 19.828], [3.808, 2.567, 22.428], [9.058, 3.678, 22.139], [5.558, 5.151, 23.524], [7.305, 4.002, 23.954], [3.807, 7.818, 22.426], [1.295, 6.629, 16.314], [7.307, 9.25, 23.95], [3.677, 8.912, 18.512], [4.253, 2.206, 16.434], [0.31, 3.999, 23.954], [8.951, 4.842, 18.344], [5.559, 10.401, 23.527], [9.06, 8.929, 22.136], [0.306, 6.44, 23.904], [9.057, 0.892, 19.848], [5.496, 7.934, 18.504], [9.062, 6.401, 21.943], [2.122, 1.082, 19.819], [2.053, 6.406, 21.945], [3.809, 4.001, 23.953], [0.238, 2.258, 20.145], [0.292, 8.854, 18.707], [0.308, 7.812, 22.429], [8.562, 2.215, 18.163], [5.581, 6.346, 19.78], [3.915, 10.339, 19.863], [0.309, 9.249, 23.955], [7.308, 6.443, 23.895], [2.255, 2.47, 18.325], [2.058, 5.15, 23.527], [7.307, 2.564, 22.429], [1.909, 10.078, 18.406], [3.732, 7.539, 20.285], [0.309, 2.564, 22.428], [5.558, 3.684, 22.133], [7.355, 10.315, 19.979], [3.793, 2.222, 20.396], [0.156, 10.239, 20.163], [5.561, 1.158, 21.947], [9.058, 5.149, 23.527], [0.306, 1.189, 23.899], [0.333, 7.545, 20.291], [9.885, 1.457, 12.8], [3.834, 5.122, 19.34], [10.09, 10.179, 15.786], [4.708, 2.243, 11.22], [0.38, 8.432, 16.574], [5.823, 10.544, 18.013], [7.966, 3.753, 16.113], [9.549, 7.207, 12.732], [10.277, 6.019, 15.132], [5.221, 0.605, 16.102], [1.272, 10.553, 14.851], [7.383, 8.265, 16.527], [9.224, 10.103, 17.996], [0.302, 3.516, 18.264], [7.307, 5.079, 20.383], [7.943, 5.986, 16.679], [8.255, 2.499, 13.588], [3.904, 8.797, 14.587], [7.252, 8.403, 14.602], [3.741, 0.408, 14.374], [3.396, 3.341, 12.496], [9.726, 1.741, 15.923]]}, "run_times": ["melt and quench of 2 cells with the learned potential PET-MAD, 64 runs (166 atoms): 2,068 to 4,930 s each on 4 vCPUs (AMD EPYC, Intel Xeon).", "r²SCAN relaxation in VASP, 128 runs (166 atoms): 1,004 to 11,550 s each on 16 vCPUs (AMD EPYC, Intel Xeon).", "HSE06 single point in VASP, 4 runs (166 atoms): 1,607 to 2,056 s each on 16 vCPUs (AMD EPYC, Intel Xeon)."]}